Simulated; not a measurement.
{"formula": "K2SrNpF8", "space_group": "Pmmm", "property": "relaxed structure and formation energy", "method": {"name": "r²SCAN+U (U = 1 eV on Np)", "program": "dft", "known_error": "On 18 oxides and halides of Np and Pu in our tests, each left out of the fit of its elements' energies, it missed measured formation enthalpies by 0.04 eV per atom on average, but, partly against estimated enthalpies, it put some halides 0.05 to 0.27 too low."}, "notes": ["A learned potential took the relaxation's first steps, and DFT finished it. No distortion of lower symmetry was looked for, except any that an order of spins or orbitals brings, so the crystal may be unstable against one.", "The values with spin–orbit coupling rest on a further run, with no atom moved and the spins started along c. All the others leave it out.", "The hull is built from a list of measured and predicted phases of these elements, in the same method. Most of those were relaxed by a learned potential and then loosely by DFT, which in a few left the potential's cell as it was.", "The energies of the metals with a U, and of O₂, F₂ and Cl₂, each have a shift that is fitted to measured formation enthalpies.", "In our tests on halides, partly against estimated enthalpies, the method favoured trivalent Np too much, by up to 0.25 eV per atom, which bears on the energy above the hull.", "A label such as F1 counts that element's sites, in the structure's order.", "The formation energy is relative to bcc K, fcc Sr (ferromagnetic in r²SCAN, unlike the real metal; the moments lower that metal by about 8 meV per Sr atom), Np's fitted energy and F₂'s fitted energy.", "Our list of phases has no other structure of this formula, so none was compared.", "The moments on neptunium are the spins alone, without the orbital moment, which opposes the spin and is usually as large or larger. The real moments on neptunium, and their order, may be quite different, or they may vanish.", "Neptunium has no stable isotope, so this crystal is radioactive.", "The formation energy isn't corrected for spin–orbit coupling.", "In our tests on NpO₂ and PuO₂, the gap in r²SCAN+U was 0.9 to 1.4 eV too narrow (against the measured gaps in McCleskey et al., J. Appl. Phys. 113, 013515, 2013).", "r²SCAN+U can choose the wrong magnetic order, or give one to a crystal that really has none."], "caution": "Some of these results are doubtful; see the notes after them.", "values": {"formation_energy_eV_per_atom": -3.76, "energy_above_hull_meV_per_atom": 32, "band_gap_eV": 2.45, "gap_is_direct": true, "least_direct_gap_eV": 2.45, "density_g_per_cm3": 4.58, "volume_Å3_per_atom": 16.77, "magnetic_order": "ferromagnetic", "kind_of_order_is_decided_in_this_method": false, "net_moment_μB_per_formula_unit": 3.0, "band_gap_with_spin_orbit_eV": 2.4, "dimensions_of_bonding": 3, "is_polar": false, "nearest_neighbours_Å": {"Np–F": 2.21, "Sr–F": 2.45, "K–F": 2.58}, "neighbours": {"K": "8 F (2 at 2.58, 4 at 2.69 and 2 at 2.80 Å) [distorted KF₈ cube]", "Sr": "8 F (4 at 2.45 and 4 at 2.65 Å) [SrF₈ cube]", "Np": "8 F (4 at 2.21 and 4 at 2.36 Å) [NpF₈ cube]", "F1": "2 Sr at 2.45 Å and 2 K at 2.58 Å", "F2": "2 Np at 2.36 Å (116° apart) and 2 K at 2.80 Å", "F3": "1 Np at 2.21 Å, 1 Sr at 2.65 Å and 2 K at 2.69 Å"}, "shortest_distances_of_other_pairs_Å": {"K–K": 3.93}, "lowest_mixture_of_other_formulas": [{"formula": "K2NpF6", "space_group": "Immm", "share_of_atoms": 0.75, "formation_energy_eV_per_atom": -3.639, "structure_is_by_analogy": true}, {"formula": "SrF2", "space_group": "Fm-3m", "share_of_atoms": 0.25, "formation_energy_eV_per_atom": -4.254, "structure_is_from": "the Materials Project"}], "energy_above_that_mixture_meV_per_atom": 32}, "structure": {"cell": {"a": 4.006, "b": 6.177, "c": 8.135}, "sites": [["K", "2q", 0, 0, 0.2413], ["Sr", "1f", 0.5, 0.5, 0], ["Np", "1h", 0.5, 0.5, 0.5], ["F", "2m", 0, 0.2713, 0], ["F", "2n", 0, 0.299, 0.5], ["F", "4v", 0.5, 0.2863, 0.2819]], "relaxed_in": "r²SCAN+U (U = 1 eV on Np)", "before_relaxation": {"source": "a calculated one from the Alexandria database", "space_group": "Pmmm", "cell": {"a": 4.045, "b": 6.267, "c": 8.244}, "sites": [["K", "2q", 0, 0, 0.2417], ["Sr", "1f", 0.5, 0.5, 0], ["Np", "1h", 0.5, 0.5, 0.5], ["F", "2m", 0, 0.2718, 0], ["F", "2n", 0, 0.3022, 0.5], ["F", "4v", 0.5, 0.2876, 0.2845]]}}, "notes_on_the_results": {"notes": ["The lowest orders that were compared lie within 1 meV per magnetic atom of each other, so in this method the crystal would order only below about 10 K, if at all, unless other pairs of spins couple more strongly.", "Through its 8 F, Sr shares edges with 2 Sr and 2 Np. Through its 8 F, Np shares edges with 2 Sr and 2 Np. That count leaves out K.", "The magnetic order is undecided, since the lowest states are too close to rank with confidence.", "Occupations of the f shells' natural orbitals, out of 1 for each spin, with U = 1 eV on Np: Np, majority 1.00 × 3, 0.12, 0.09, 0.05 × 2 and minority 0.11, 0.07, 0.05, 0.04, 0.03 × 2, 0.02. These 5f orbitals are found without spin–orbit coupling, which would mix them, so the real states are combinations of them.", "The electrons with a U may settle in several states, and this is the lowest that a search found in this cell.", "The band gap is direct, at the zone-boundary point k = (0.5, 0.5, 0). Both edges of the gap belong to the majority spin. The valence bands are as high at the zone-boundary point k = (0.5, 0, 0), to within 0.01 eV. Here k is in the reciprocal axes of the conventional cell."]}, "run_times": {"relaxation_and_ground_state": ["The learned potential PET-OMat, first guess at the structure, which DFT may not use (12 atoms): 6 s on 4 vCPUs (AMD EPYC).", "r²SCAN+U single point, 17 runs: from 12 s (12 atoms, 45 k-points, spin-polarised, light settings) to 64 s (12 atoms, 200 k-points, spin-polarised) on 4 vCPUs (Intel Xeon), summing to 8.3 min.", "r²SCAN+U single point, 2 runs (spin-polarised): 19 s (12 atoms, 224 k-points) and 31 s (24 atoms, 112 k-points) on 16 vCPUs (Intel Xeon).", "r²SCAN+U search for the lowest filling of the orbitals, 2 runs (12 atoms, 18 k-points, spin-polarised, light settings): 10 to 43 s each on 4 vCPUs (Intel Xeon).", "r²SCAN+U relaxation (12 atoms, 54 k-points, spin-polarised, 5 steps): 26 s on 16 vCPUs (Intel Xeon).", "r²SCAN+U single point with band energies, 2 runs (12 atoms, 224 k-points, spin-polarised): 22 s (bands at 44 k-points) and 31 s (bands at 80 k-points) on 16 vCPUs (Intel Xeon).", "r²SCAN+U single point with band energies (12 atoms, 36 k-points, bands at 17 k-points, spin-polarised): 26 s on 4 vCPUs (Intel Xeon).", "r²SCAN+U+SOC single point with band energies (12 atoms, 36 k-points, bands at 17 k-points): 47 s on 16 vCPUs (Intel Xeon).", "Together these used 86 vCPU-minutes."]}}